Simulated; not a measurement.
{"formula": "K2VAs2", "space_group": "Ibam", "property": "refractive index and optical absorption", "method": {"name": "r²SCAN+rVV10 by independent particles, moved to HSE06's gap, without excitons, local fields, phonons or spin–orbit coupling", "program": "dft", "known_error": "We have no test on magnets, and in our tests on 54 other crystals with direct gaps over 1.2 eV, it missed the refractive index measured below the gap by 3% on average."}, "notes": ["HSE06 can open a false gap in a magnetic chalcogenide, pnictide or intermetallic compound of V, Cr, Fe, Co or Ni that is really a metal, or make a real gap far too wide: in one of our tests three times the measured one.", "The onsets share the error of HSE06's gap. In our tests on 44 magnetic insulators of 3d metals, HSE06 missed the measured gap, mostly an edge of absorption, by 0.7 eV on average, and was usually too wide.", "The remaining notes are on the crystal's structure and ground state.", "r²SCAN+rVV10 can choose the wrong magnetic order, or give one to a crystal that really has none."], "caution": "Some of these results are doubtful; see the notes after them.", "structure": {"cell": {"a": 7.125, "b": 13.334, "c": 6.178}, "sites": [["K", "8j", 0.1563, 0.3484, 0], ["V", "4a", 0, 0, 0.25], ["As", "8j", 0.1835, 0.0981, 0]], "relaxed_in": "r²SCAN+rVV10", "starting_structure": "a guess, made by putting other elements into another crystal's structure, and relaxing or resizing it with learned potentials"}, "values": {"refractive_index_at_long_wavelengths": 3.19, "electronic_permittivity": 10.2, "refractive_index_at_589_nm": 2.89, "refractive_index_at_589_nm_by_polarisation": {"along a": 2.59, "along b": 2.53, "along c": 3.46}, "birefringence_at_long_wavelengths": 2.086, "birefringence_at_589_nm": 0.934, "abbe_number": null, "onset_of_direct_absorption_at_1_per_μm_eV": 0.87, "onset_above_band_gap_eV": 0.0, "onset_of_direct_absorption_at_10_per_μm_eV": 0.87, "direct_absorption_at_589_nm_per_μm": 2.9, "efficiency_of_an_ideal_solar_cell_0.5_μm_thick_by_direct_absorption_percent": 25.8}, "ground_state": {"method": "r²SCAN+rVV10", "program": "dft", "energy_above_hull_meV_per_atom": 0, "magnetic_order": "antiferromagnetic"}, "notes_on_the_results": {"notes": ["Every transition is moved up by 0.63 eV, which makes the least direct gap 0.87 eV, as in HSE06. That is also its band gap.", "The transition across r²SCAN+rVV10's least direct gap is allowed: its Kane energy 2|p|²/m is 1.14 eV, as a mean over polarisations (0.00 along a, 0.00 along b and 3.4 along c).", "Some polarisation reaches 1 per μm at 0.87 eV, and at 1.95 eV all of them do, a spread of 1.08 eV. By axis, it is first reached at 1.16 eV along a, 1.15 eV along b and 0.87 eV along c.", "Up to 8 eV, the mean ε₂, smoothed by 0.1 eV, has 5 peaks, of which the lowest in energy and the most prominent are 18 at 1.0 eV, 6.9 at 2.8 eV, 9.1 at 3.9 eV and 6.0 at 5.0 eV.", "Light of 589 nm lies above the direct gap, so the index there is the real part of a complex one, which we haven't tested and which can change fast with the wavelength. The mean index rises by 0.7989 from 656 to 486 nm, for an Abbe number of 2.4, which doesn't count, since the crystal absorbs at or near those wavelengths.", "Sunlight (AM1.5G) offers 52.1 mA/cm² above the band gap of 0.87 eV, of which a film 500 nm thick on a mirror, with no reflection at its front, absorbs 48.1. With only the radiative loss of a perfect absorber with that gap, a film's efficiency would be 25.8%. That is as uncertain as the absorption near the edge.", "The shift exceeds the gap that it corrects, so the strength of the absorption near the edge is uncertain. Where that absorption is strong, the index is uncertain too, even at long wavelengths. In a magnet one shift for all transitions is crude, and those within an ion's own shell, which colour many such crystals, are missing.", "The order of its spins splits polarisations that the given structure makes alike, so the spread of the onsets is unsure, and the birefringence may owe something to that order.", "The remaining notes are on the crystal's structure and ground state.", "Calculated moments can open a gap as narrow as this crystal's in one that is really a metal, as r²SCAN's do in TaSe₂, though a real gap may also be wider."]}, "run_times": {"this_property": ["HSE06 single point with band energies, 2 runs (20 atoms, 25 k-points, spin-polarised): 69 s (bands at 5 k-points) and 85 s (bands at 6 k-points) on 32 vCPUs (Intel Xeon).", "HSE06 single point (20 atoms, 25 k-points, spin-polarised): 46 s on 32 vCPUs (Intel Xeon).", "r²SCAN+rVV10 single point with independent-particle optics (20 atoms, 64 k-points, 245 bands, k·p interpolation between the k-points, spin-polarised): 67 s on 16 vCPUs (AMD EPYC).", "r²SCAN+rVV10 single point with independent-particle optics (20 atoms, 64 k-points, 1 k-point for the optics, 46 empty bands, spin-polarised): 73 s on 16 vCPUs (Intel Xeon).", "Together these used 2.4 vCPU-hours."]}}